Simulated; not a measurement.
{"formula": "UOs2", "space_group": "Fd-3m", "property": "plasma frequency and Fermi velocity", "method": {"name": "r²SCAN", "program": "The DFT code and BoltzTraP2 26.3.1", "known_error": "In our tests on 28 metals, its plasma frequencies missed the measured ones by 13% in the median and were mostly too high, most of all in the magnets Fe and FeSn, at 1.7 and 2.6 times the measured."}, "notes": ["BoltzTraP2 interpolated the bands from 1059 irreducible k-points. The sums over the Fermi surface are at 300 K, without spin–orbit coupling. The plasma frequency is Drude's, unscreened. All electrons are taken to have one mean free path λ, which isn't calculated. Correlations that make electrons heavier are left out.", "In reality an actinide's 5f bands are much changed by spin–orbit coupling and by correlation, which are left out, so these figures are only a rough guide wherever those bands reach the Fermi level.", "These are the figures of the magnetic order that is given, and can change much with that order.", "The remaining notes are on the crystal's structure and ground state.", "A real form can lie above another if it is made at high pressure or temperature. DFT can also misrank two forms, as r²SCAN puts rutile above anatase, and hcp Co above bcc.", "A partly filled 5f shell has several states in r²SCAN, and a calculation can end in one that is up to 0.1 eV per atom above the lowest, with another gap and another ranking of the magnetic orders. In our tests, r²SCAN's volumes for metals with moments on uranium ran from 4% too small to 7% too large.", "DFT can miss strong correlation in the 5f bands of uranium, so the real states at the Fermi level may be quite different.", "r²SCAN can give a metal moments that are too large, or that the real one lacks, and can choose the wrong order."], "caution": "The crystal's structure or ground state is in some doubt; see the notes after the results.", "structure": {"origin_choice": 2, "cell": {"a": 7.522}, "sites": [["U", "8a", 0.125, 0.125, 0.125], ["Os", "16d", 0.5, 0.5, 0.5]], "relaxed_in": "r²SCAN", "starting_structure": "a measured one from the Crystallography Open Database"}, "values": {"plasma_frequency_eV": 2.68, "rms_fermi_velocity_1e5_m_per_s": 2.02, "resistivity_times_mean_free_path_1e-16_ohm_m2": 15.6, "spin_polarisation_of_current_percent": 5}, "ground_state": {"method": "r²SCAN", "program": "dft", "energy_above_hull_meV_per_atom": 42, "magnetic_order": "ferromagnetic"}, "notes_on_the_results": {"notes": ["The mean plasma frequency is 1.94 eV for the majority spin and 1.85 eV for the minority spin, which add in squares. In these sums the two spins have 0.91 and 0.29 states per eV and atom, with root-mean-square velocities of 1.68 and 2.82 × 10⁵ m/s. With one relaxation time, the current's spin polarisation is 5%, in favour of the majority spin.", "The remaining notes are on the crystal's structure and ground state.", "Another structure of this formula, one from the Materials Project in space group P6_3/mmc, lies 15 meV per atom below the crystal.", "The ground state's moments on uranium are the spins alone, without the orbital moments that spin–orbit coupling brings. The real moments on uranium, and their order, may be quite different, and in many such metals they vanish."]}, "run_times": {"this_property": ["r²SCAN single point with band energies, 2 runs (6 atoms, 1,024 k-points, spin-polarised): 41 s (bands at 35 k-points) and 47 s (bands at 73 k-points) on 4 vCPUs (AMD EPYC).", "r²SCAN single point with band energies, 8 runs (6 atoms, 1,024 k-points, spin-polarised): from 18 s (bands at 165 k-points) to 35 s (bands at 529 k-points) on 16 vCPUs (AMD EPYC), summing to 3.2 min.", "BoltzTraP2, band interpolation and Boltzmann transport, 5 runs (6 atoms, 23 bands): from 8 s (35 irreducible k-points) to 32 s (1,059 irreducible k-points) on 4 vCPUs (Intel Xeon), summing to 73 s.", "Together these used 62 vCPU-minutes."]}}